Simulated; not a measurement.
{"formula": "Ru2MnSb", "space_group": "Fm-3m", "property": "band gap", "method": {"name": "HSE06, without phonons or spin–orbit coupling", "program": "dft", "known_error": "In our tests HSE06 closed several narrow gaps, of up to 0.3 eV, and an optical one of 0.75 eV. A zero can also be false where the real crystal has a lower symmetry."}, "notes": ["The run keeps the crystal's symmetry, so it could miss a gap that needs orbitals or charges to order.", "The remaining notes are on the crystal's structure and ground state.", "r²SCAN can give a metal moments that are too large, or that the real one lacks, and can choose the wrong order."], "caution": "The crystal's structure or ground state is in some doubt; see the notes after the results.", "values": {"band_gap_eV": 0.0}, "structure": {"cell": {"a": 6.21}, "sites": [["Ru", "8c", 0.25, 0.25, 0.25], ["Mn", "4a", 0, 0, 0], ["Sb", "4b", 0.5, 0.5, 0.5]], "relaxed_in": "r²SCAN", "starting_structure": "a calculated one from the Materials Project"}, "ground_state": {"method": "r²SCAN", "program": "dft", "energy_above_hull_meV_per_atom": 0, "band_gap_eV": 0.0, "band_gap_with_spin_orbit_eV": 0.0, "magnetic_order": "antiferromagnetic"}, "notes_on_the_results": {"notes": ["The remaining notes are on the crystal's structure and ground state.", "In its magnetic order, a distortion shifts atoms by up to 0.02 Å, which is averaged out in the structure that is given."]}, "run_times": {"this_property": ["HSE06 single point with band energies (8 atoms, 108 k-points, bands at 4 k-points, spin-polarised): 22 s on 16 vCPUs (AMD EPYC).", "HSE06 single point (8 atoms, 108 k-points, spin-polarised): 16 s on 16 vCPUs (AMD EPYC).", "Together these used 10 vCPU-minutes."]}}